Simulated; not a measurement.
{"formula": "YSc2InN", "space_group": "P4/mmm", "property": "relaxed structure and formation energy", "method": {"name": "r²SCAN", "program": "dft", "known_error": "On compounds other than oxides and halides in our tests, it missed measured formation enthalpies by 0.06 eV per atom and volumes by 1.6% on average. Its competing phases and elements may have used any of our builds. Put on one zero, their energies agreed within 0.13 meV per atom in nine of ten, but about one magnetic run in fifty ended in another state."}, "notes": ["A learned potential took the relaxation's first steps, and DFT finished it. No distortion of lower symmetry was looked for, except any that an order of spins or orbitals brings, so the crystal may be unstable against one.", "The hull is built from a list of measured and predicted phases of these elements, in the same method. Most of those were relaxed by a learned potential and then loosely by DFT, which in a few left the potential's cell as it was.", "In our tests the cohesive energies of 22 transition metals missed by 0.4 eV per atom on average, and a compound carries its elements' errors in proportion.", "The states at the Fermi level are averaged over about 0.1 eV.", "Our list of phases has no other structure of this formula, so none was compared."], "values": {"formation_energy_eV_per_atom": -1.208, "energy_above_hull_meV_per_atom": 32, "cohesive_energy_eV_per_atom": 5.08, "band_gap_eV": 0.0, "states_at_fermi_level_per_eV_per_atom": 0.47, "unenhanced_sommerfeld_coefficient_mJ_per_K2_per_mol_of_atoms": 1.12, "density_g_per_cm3": 5.31, "volume_Å3_per_atom": 19.26, "magnetic_order": "none", "dimensions_of_bonding": 3, "is_polar": false, "nearest_neighbours_Å": {"Sc–N": 2.25, "Y–N": 2.37, "Y–In": 3.18}, "neighbours": {"Y": "2 N at 2.37 Å (180° apart), 4 In at 3.18 Å and 8 Sc at 3.27 Å", "Sc": "2 N at 2.25 Å (180° apart), 4 Sc at 3.18 Å, 4 Y at 3.27 Å and 4 In at 3.27 Å", "In": "4 Y at 3.18 Å and 8 Sc at 3.27 Å [cuboctahedron]", "N": "4 Sc at 2.25 Å and 2 Y at 2.37 Å [NSc₄Y₂ octahedron]"}, "lowest_mixture_of_other_formulas": [{"formula": "Sc3InN", "space_group": "Pm-3m", "share_of_atoms": 0.667, "formation_energy_eV_per_atom": -1.271, "structure_is_from": "the Materials Project"}, {"formula": "Y3InN", "space_group": "Pm-3m", "share_of_atoms": 0.333, "formation_energy_eV_per_atom": -1.178, "structure_is_by_analogy": true}], "energy_above_that_mixture_meV_per_atom": 32}, "structure": {"cell": {"a": 4.503, "c": 4.749}, "sites": [["Y", "1a", 0, 0, 0], ["Sc", "2e", 0, 0.5, 0.5], ["In", "1c", 0.5, 0.5, 0], ["N", "1b", 0, 0, 0.5]], "relaxed_in": "r²SCAN", "before_relaxation": {"source": "a calculated one from the Alexandria database", "space_group": "P4/mmm", "cell": {"a": 4.521, "c": 4.776}, "sites": [["Y", "1a", 0, 0, 0], ["Sc", "2e", 0, 0.5, 0.5], ["In", "1c", 0.5, 0.5, 0], ["N", "1b", 0, 0, 0.5]]}}, "notes_on_the_results": {"notes": ["The formation energy is relative to hcp Y (ferromagnetic in r²SCAN, unlike the real metal; the moments lower that metal by about 40 meV per Y atom), hcp Sc (ferromagnetic in r²SCAN, unlike the real metal; the moments lower that metal by about 40 meV per Sc atom), tetragonal In and N₂ molecules.", "No lower state came from starting with parallel or opposed spins."]}, "run_times": {"relaxation_and_ground_state": ["The learned potential PET-MAD, first guess at the structure, which DFT may not use (5 atoms): 9 s on 4 vCPUs (Intel Xeon).", "r²SCAN single point, 13 runs: from 6 s (5 atoms, 320 k-points, light settings) to 20 s (10 atoms, 160 k-points, spin-polarised, light settings) on 4 vCPUs (AMD EPYC), summing to 2.6 min.", "r²SCAN relaxation (5 atoms, 360 k-points, 5 steps): 13 s on 4 vCPUs (AMD EPYC).", "r²SCAN single point with band energies (5 atoms, 432 k-points, bands at 228 k-points): 13 s on 4 vCPUs (AMD EPYC).", "Together these used 13 vCPU-minutes."]}}